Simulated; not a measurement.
{"formula": "Mg7Si4O14(OH)2", "space_group": "C2", "property": "the elastic constants, and the bulk, shear and Young's moduli", "method": {"name": "small strains, starting from the crystal as relaxed in r²SCAN", "program": "VASP 6.6.1", "run_in": "r²SCAN", "as_run": ["VASP strained the relaxed crystal, in r²SCAN."], "by_quantity": ["elastic constant C₁₁, elastic constant C₁₂, elastic constant C₁₃, elastic constant C₃₃, elastic constant C₄₄, elastic constant C₆₆: r²SCAN; in the model cell's axes, which needn't be the real crystal's"], "in_general": "The cell is strained slightly along each independent direction, its atoms are relaxed, and the elastic constants are read from the stresses, in the ground state's own method and magnetic order. The moduli are Hill's means for a dense polycrystal at 0 K. They say how a perfect crystal gives at first, and nothing of when it yields or breaks. Our DFT code, VASP or ABINIT gives the forces and stresses, and our own scripts fit the constants to them. Outside our DFT code they also relax the atoms, and they correct VASP's stress for its cutoff.", "caveats": ["Real hydrous wadsleyite has its Mg vacancies mostly on one site, at random, with H on the O beside them. This is an ordered model of it."]}, "notes": ["VASP strained the relaxed crystal, in r²SCAN."], "values": {"bulk_modulus_in_GPa": 149, "shear_modulus_in_GPa": 98, "Young's_modulus_in_GPa": 242}, "structure": {"cell": {"a": 10.173, "b": 11.58, "c": 5.66, "beta": 126.38}, "sites": [["Mg", "2a", 0, 0, 0], ["Mg", "2a", 0, 0.2686, 0], ["Mg", "2b", 0, -0.0077, 0.5], ["Mg", "4c", 0.2214, 0.6341, 0.98], ["Mg", "4c", 0.2284, 0.3783, -0.0493], ["H", "4c", 0.0669, 0.1692, 0.4109], ["Si", "4c", 0.137, 0.505, 0.3819], ["Si", "4c", 0.1339, 0.761, 0.3884], ["O", "4c", 0.0104, 0.3999, 0.2512], ["O", "4c", 0.004, 0.8691, 0.2529], ["O", "4c", 0.0184, 0.1286, 0.7683], ["O", "4c", 0.0341, 0.6327, 0.2868], ["O", "4c", 0.2491, 0.507, 0.2593], ["O", "4c", 0.2512, 0.5088, 0.7436], ["O", "4c", 0.2413, 0.7542, 0.2636], ["O", "4c", 0.2476, 0.7596, 0.7494]], "relaxed_in": "r²SCAN", "starting_structure": "a guess, made by putting two H in place of one Mg in eight in wadsleyite from the Crystallography Open Database"}, "notes_on_the_results": {"notes": ["Elastic constants in GPa (atoms relaxed under strains of about 1%, x along a and y in the plane of a and b): C₁₁ = 272, C₁₂ = 68.7, C₁₃ = 90.8, C₂₂ = 307, C₂₃ = 75.7, C₃₃ = 297, C₄₄ = 94.9, C₅₅ = 97.8, C₆₆ = 89.8, C₁₅ = −22.5, C₂₅ = 13.2, C₃₅ = −13.4, C₄₆ = 2.9.", "A polycrystal, by Hill's mean: bulk modulus 149 GPa, shear modulus 98.2 GPa, Young's modulus 242 GPa, Poisson's ratio 0.23."]}, "run_times": {"this_calculation": ["The learned potential PET-OMat, finite-difference Hessian to precondition DFT's relaxation, 9 runs (29 atoms): 17 to 30 s each on 4 vCPUs (AMD EPYC), summing to 3.5 min.", "VASP, r²SCAN relaxation in a fixed cell for the elastic constants, 9 runs (29 atoms, 72 k-points): from 7.2 min (3 steps) to 16 min (4 steps) on 16 vCPUs (AMD EPYC), summing to 1.9 h.", "Together these used 30 vCPU-hours."]}}